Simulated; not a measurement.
{"formula": "TaO2", "space_group": "I4_1/a", "property": "quasiparticle band gap", "method": {"name": "G₀W₀ from r²SCAN, without phonons or spin–orbit coupling, but for the values that name the coupling", "program": "dft", "known_error": "In our tests on 47 oxides of early transition metals, G₀W₀ from r²SCAN was nearly always too wide: by 0.3 eV on average against ten band gaps, and by 1.2 against 37 edges of absorption. With Ti, V or Cr that is probably partly because our basis is incomplete."}, "notes": ["For the gap with spin–orbit coupling, each band edge is moved as the coupling moves it in r²SCAN.", "The DFT code gives the quasiparticle levels, and our own scripts extrapolate them in plane waves and k-points and interpolate them onto a denser mesh of k-points.", "Coordinates of k are in the reciprocal axes of the conventional cell."], "values": {"band_gap_eV": 0.91, "gap_type": "indirect", "valence_top_at": "zone-boundary point k = (0.5, 0, 0.5)", "conduction_bottom_at": "Γ", "least_direct_gap_eV": 1.15, "least_direct_gap_at": "Γ", "numerical_error_eV": 0.06, "quasiparticle_weight_at_valence_top": 0.7, "quasiparticle_weight_at_conduction_bottom": 0.73, "gap_between_the_same_states_in_r²SCAN_eV": 0.43, "gap_between_the_same_states_with_bare_exchange_eV": 6.6, "band_gap_with_spin_orbit_eV": 0.87, "least_direct_gap_with_spin_orbit_eV": 1.1}, "measured": ["Measured on TaO2 (P42/mnm): band gap 0.3 eV (film, spectroscopic ellipsometry)."], "structure": {"origin_choice": 2, "cell": {"a": 9.696, "c": 5.95}, "sites": [["Ta", "16f", 0.0107, 0.0064, 0.2749], ["O", "16f", 0.102, 0.4019, 0.0077], ["O", "16f", 0.1099, 0.3844, 0.4852]], "relaxed_in": "r²SCAN", "starting_structure": "a guess, made by putting other elements into another crystal's structure, and relaxing or resizing it with learned potentials"}, "ground_state": {"method": "r²SCAN", "program": "dft", "energy_above_hull_meV_per_atom": 40, "band_gap_eV": 0.43, "band_gap_with_spin_orbit_eV": 0.39, "magnetic_order": "none"}, "notes_on_the_results": {"notes": ["On 24 k-points, with the screening and the empty bands cut off at 100 eV, G₀W₀'s gap is an unconverged 0.78 eV. Extrapolating the mesh, from 8 and 24 points, changes that by 0.00 eV. Extrapolating the basis, by runs with harder PAW files and cutoffs of up to 260 eV on a coarser mesh, and by a remainder that is fitted to higher cutoffs in small cells, changes it by +0.12 eV. The numerical error is about ±0.06 eV, mostly from the basis."]}, "run_times": {"this_property": ["G₀W₀@r²SCAN quasiparticle energies with their ground state, 4 runs (24 atoms): from 11 s (3 k-points, 735 bands, 100 eV screening cutoff) to 54 s (3 k-points, 1,502 bands, 165 eV screening cutoff) on 4 vCPUs, summing to 1.9 min.", "G₀W₀@r²SCAN quasiparticle energies with their ground state, 2 runs (24 atoms): 14 s (24 k-points, 735 bands, 100 eV screening cutoff) and 55 s (3 k-points, 2,819 bands, 260 eV screening cutoff) on 16 vCPUs (AMD EPYC).", "r²SCAN single point with band energies, 2 runs (24 atoms, 96 k-points): 10 s (bands at 1 k-point) and 14 s (bands at 4 k-points) on 4 vCPUs.", "r²SCAN+SOC single point with band energies (24 atoms, 48 k-points, with a search for the band edges over many further k-points): 18 s on 16 vCPUs (AMD EPYC).", "Together these used 33 vCPU-minutes."]}}